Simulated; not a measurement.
{"material": "amorphous Zr₀.₆Tm₀.₄O₁.₅₄N₀.₁₇ on Si", "family": "amorphous insulators on silicon, germanium and other cubic channels", "design": {"channel": "Si", "host": "Zr", "guest": "Tm", "share": 0.4, "nitrogen": 0.1}, "what": "one periodic stack of amorphous Zr₀.₆Tm₀.₄O₁.₅₄N₀.₁₇ and Si(001), with two interfaces", "formula": "Tm16Zr24N8O76Si88", "method": "A stack is periodic, with two abrupt interfaces on Si(001), and has no native oxide, interlayer, hydrogen or fixed charge. The insulator has just enough extra anions to take the electrons of the faces' cut bonds. The insulator was melted and quenched between the faces by the learned potential PET-MAD, with every mass set to 25 u, under restraints that keep the channel whole, its back bonds free of anions, the anions apart and the film unpolarised. Then r²SCAN relaxed it for up to about eight steps at one k-point, with the channel's inner planes held, and lined up the two sides by the potentials at their atoms. The insulator's edges are medians over 6 cells of the glass alone, which PET-MAD quenched and r²SCAN relaxed. They are from PBE0 with 1/ε∞ of exact exchange, in one snapshot of PET-MAD's zero-point and 300 K vibrations. The channel's edges are HSE06's at r²SCAN's lattice, with the valence edge raised as spin–orbit coupling raises r²SCAN's. The code is our DFT code, but for the channel's lattice and spin–orbit shift and the glass's ε∞, which are VASP's.", "check_against_measurements": {"summary": "This method failed its check, against internal photoemission from one group on 12 channels and photoemission from seven groups on silicon. Between channels, a change in the insulator's conduction edge over the channel's valence edge was 0.68 eV off (root mean square), where 0.5 was allowed and predicting no change gives 0.70. A change of insulator was 0.69 eV off for electrons, against 0.64, and 0.87 for holes, against 0.92. Without silica, both were about twice as far off as predicting no change. Against internal photoemission, the conduction edges of insulators other than silica lay 0.5 eV too low on silicon, on average, and 0.5 eV too high on germanium. Barriers for holes were 0.7 eV too high on average, and Al₂O₃'s and HfO₂'s on silicon 0.9 to 2.3 eV too high. Nine of the alloy channels weren't compared, SiGe among them. The channel's gap, which the barrier for electrons subtracts, is unchecked, as are the density, the permittivity and the bonds.", "properties": {}}, "known_limit": "Where our DFT code holds a lanthanide's 4f shell in the core, it uses pslibrary's PAW files with an added f projector. That projector was set by agreement with VASP, so a repeat in VASP isn't wholly independent.", "caveats": ["The potential feels no long-range field, and it sets where the ions near the interface end up, and so the interface's dipole. Melting eight pairs again in r²SCAN moved their mean barriers by up to 0.7 eV, and the standard errors leave that out.", "A stack has a gap if r²SCAN gives it over 0.3 eV at its one k-point. The others are averaged in, and the mean is unsound if they are the majority.", "The learned potential treated Tm as Lu. DFT has Tm with its 4f shell in the core, so the edges leave out any 4f levels.", "By our own rule, a cell is partly crystallised if its cations' strongest Bragg peak is over half a perfect crystal's. Glassy ones have 0.15 to 0.4 of it, and some lie between.", "The hybrid's gaps of these glasses can miss those of real films by about 2 eV either way. Silica's is 9.9 eV against a measured 8.9 (Afanas'ev and Stesmans, 2000)."], "why_null": "On silicon, melts by this potential put the conduction edges of Al₂O₃, AlN and ZrO₂ 0.9 to 1.7 eV below those from internal photoemission, so such melts' barriers are left null where the cations are mostly Al or mostly Zr.", "against_photoemission": "This very pair wasn't compared. In the check's ZrO₂ on Si, the insulator's conduction edge over the channel's valence edge is 0.57 eV below the median of 3 series of measurements (whose values span 1.0 eV), and the barrier for holes is 0.30 eV above the median of 3 series of measurements (whose values span 0.6 eV). Nitrogen moves the valence edge, and this design may miss by another amount.", "this_stack": {"electron_barrier_ev": null, "hole_barrier_ev": null, "r2scan_gap_at_one_k_point_ev": 1.109}, "mean_of_all_stacks": {"electron_barrier_ev": null, "hole_barrier_ev": null, "percent_with_a_gap": 100.0}, "partly_crystallised": false, "strongest_bragg_peak_of_the_cations": 0.405, "mean_atom_of_the_channel_faces": {"bonds_to_insulator_anions": 2.0, "bonds_to_insulator_cations": 0.0, "bonds_along_the_face": 0.0, "share_with_under_four_bonds": 0.0}, "largest_force_left_ev_angstrom": 0.839, "quench_ps": 14.4, "structure_from_learned_potential": {"lattice_angstrom": [[10.88, 0.0, 0.0], [0.0, 10.88, 0.0], [0.0, 0.0, 29.657]], "sites_fractional": [["Si", 0.0197, 0.01, 0.4595], ["Si", 0.234, 0.2065, 0.4594], ["Si", 0.9704, 0.4678, 0.4579], ["Si", 0.253, 0.7647, 0.458], ["Si", 0.4724, 0.9622, 0.4599], ["Si", 0.7664, 0.2587, 0.4561], ["Si", 0.5086, 0.5017, 0.4628], ["Si", 0.7134, 0.7137, 0.4625], ["Si", 0.1278, 0.3653, 0.416], ["Si", 0.3759, 0.1108, 0.4126], ["Si", 0.121, 0.8736, 0.4103], ["Si", 0.3664, 0.6146, 0.4169], ["Si", 0.6196, 0.369, 0.4137], ["Si", 0.8719, 0.1115, 0.4136], ["Si", 0.6188, 0.8616, 0.4147], ["Si", 0.8661, 0.6179, 0.4152], ["Si", 0.9983, 0.244, 0.3685], ["Si", 0.2477, 0.9961, 0.3652], ["Si", 0.9927, 0.7447, 0.3682], ["Si", 0.245, 0.4945, 0.3685], ["Si", 0.4961, 0.245, 0.3678], ["Si", 0.7434, 0.9917, 0.3683], ["Si", 0.4922, 0.7415, 0.3682], ["Si", 0.7442, 0.4964, 0.3671], ["Si", 0.125, 0.125, 0.321], ["Si", 0.375, 0.375, 0.321], ["Si", 0.125, 0.625, 0.321], ["Si", 0.375, 0.875, 0.321], ["Si", 0.625, 0.125, 0.321], ["Si", 0.875, 0.375, 0.321], ["Si", 0.625, 0.625, 0.321], ["Si", 0.875, 0.875, 0.321], ["Si", 0.0, 0.0, 0.2751], ["Si", 0.25, 0.25, 0.2751], ["Si", 0.0, 0.5, 0.2751], ["Si", 0.25, 0.75, 0.2751], ["Si", 0.5, 0.0, 0.2751], ["Si", 0.75, 0.25, 0.2751], ["Si", 0.5, 0.5, 0.2751], ["Si", 0.75, 0.75, 0.2751], ["Si", 0.125, 0.375, 0.2293], ["Si", 0.375, 0.125, 0.2293], ["Si", 0.125, 0.875, 0.2293], ["Si", 0.375, 0.625, 0.2293], ["Si", 0.625, 0.375, 0.2293], ["Si", 0.875, 0.125, 0.2293], ["Si", 0.625, 0.875, 0.2293], ["Si", 0.875, 0.625, 0.2293], ["Si", 0.0, 0.25, 0.1834], ["Si", 0.25, 0.0, 0.1834], ["Si", 0.0, 0.75, 0.1834], ["Si", 0.25, 0.5, 0.1834], ["Si", 0.5, 0.25, 0.1834], ["Si", 0.75, 0.0, 0.1834], ["Si", 0.5, 0.75, 0.1834], ["Si", 0.75, 0.5, 0.1834], ["Si", 0.125, 0.125, 0.1376], ["Si", 0.375, 0.375, 0.1376], ["Si", 0.125, 0.625, 0.1376], ["Si", 0.375, 0.875, 0.1376], ["Si", 0.625, 0.125, 0.1376], ["Si", 0.875, 0.375, 0.1376], ["Si", 0.625, 0.625, 0.1376], ["Si", 0.875, 0.875, 0.1376], ["Si", 0.0009, 0.0018, 0.0918], ["Si", 0.2508, 0.2515, 0.0906], ["Si", 0.0018, 0.5007, 0.09], ["Si", 0.2534, 0.749, 0.09], ["Si", 0.4995, 0.0023, 0.0904], ["Si", 0.7481, 0.2547, 0.0908], ["Si", 0.4988, 0.5039, 0.0914], ["Si", 0.7477, 0.7525, 0.0918], ["Si", 0.133, 0.3819, 0.0427], ["Si", 0.3808, 0.131, 0.044], ["Si", 0.1331, 0.8816, 0.0461], ["Si", 0.3845, 0.632, 0.0417], ["Si", 0.6265, 0.3857, 0.0454], ["Si", 0.8799, 0.1342, 0.0461], ["Si", 0.6257, 0.8794, 0.044], ["Si", 0.8739, 0.6292, 0.0464], ["Si", 0.0282, 0.2325, 0.9999], ["Si", 0.2391, 0.0233, 0.9986], ["Si", 0.9839, 0.7762, 0.0048], ["Si", 0.2871, 0.4823, 0.9968], ["Si", 0.4915, 0.2753, 0.9986], ["Si", 0.7744, 0.989, 0.0026], ["Si", 0.5314, 0.7379, 0.9938], ["Si", 0.7331, 0.5281, 0.9982], ["O", 0.2598, 0.521, 0.8557], ["O", 0.4827, 0.5368, 0.7846], ["O", 0.7452, 0.7695, 0.5123], ["Tm", 0.1006, 0.6454, 0.74], ["O", 0.7482, 0.5613, 0.7755], ["Zr", 0.3684, 0.4168, 0.9047], ["O", 0.7367, 0.5421, 0.8732], ["O", 0.8711, 0.3591, 0.4706], ["O", 0.2972, 0.9688, 0.9505], ["O", 0.9523, 0.2317, 0.7634], ["Tm", 0.4375, 0.1827, 0.6543], ["N", 0.8357, 0.7941, 0.7784], ["O", 0.0255, 0.7364, 0.9548], ["O", 0.1062, 0.8571, 0.7585], ["O", 0.9864, 0.767, 0.8662], ["Tm", 0.143, 0.0806, 0.6485], ["O", 0.0106, 0.5092, 0.8885], ["O", 0.7778, 0.629, 0.6065], ["O", 0.9637, 0.1602, 0.6018], ["O", 0.0425, 0.6119, 0.8063], ["O", 0.3051, 0.2188, 0.5096], ["O", 0.3071, 0.842, 0.5716], ["N", 0.1331, 0.1272, 0.9833], ["Tm", 0.6744, 0.892, 0.8127], ["O", 0.8782, 0.8814, 0.9883], ["O", 0.8845, 0.4278, 0.8237], ["O", 0.5933, 0.0534, 0.691], ["Zr", 0.3833, 0.9078, 0.8957], ["Zr", 0.8632, 0.1783, 0.8221], ["Zr", 0.3813, 0.6446, 0.8266], ["Zr", 0.2891, 0.7309, 0.6291], ["Zr", 0.104, 0.8615, 0.5527], ["O", 0.2727, 0.2274, 0.6197], ["Zr", 0.9465, 0.6499, 0.6302], ["O", 0.7454, 0.7789, 0.8704], ["Tm", 0.8587, 0.9942, 0.6318], ["O", 0.3604, 0.8646, 0.4717], ["O", 0.2623, 0.777, 0.8681], ["Zr", 0.4125, 0.575, 0.7206], ["Zr", 0.622, 0.1577, 0.7458], ["O", 0.9264, 0.6528, 0.6993], ["O", 0.3001, 0.689, 0.7659], ["O", 0.0011, 0.2526, 0.8617], ["O", 0.501, 0.0467, 0.8772], ["O", 0.1523, 0.0215, 0.5779], ["Zr", 0.8748, 0.6422, 0.8306], ["Zr", 0.7287, 0.7921, 0.5774], ["Tm", 0.1182, 0.1548, 0.9104], ["Tm", 0.139, 0.2477, 0.7397], ["O", 0.0759, 0.2801, 0.6716], ["Zr", 0.3674, 0.1799, 0.8339], ["O", 0.4926, 0.3699, 0.6152], ["O", 0.8022, 0.4517, 0.959], ["O", 0.4908, 0.318, 0.8549], ["Tm", 0.8783, 0.4111, 0.7507], ["O", 0.9179, 0.8386, 0.5942], ["N", 0.695, 0.9929, 0.5882], ["Tm", 0.0962, 0.4199, 0.8267], ["O", 0.7676, 0.0287, 0.859], ["O", 0.6116, 0.6068, 0.4755], ["O", 0.4561, 0.4383, 0.5093], ["Tm", 0.1501, 0.5589, 0.5495], ["O", 0.9888, 0.0305, 0.8068], ["O", 0.8142, 0.4047, 0.6818], ["Tm", 0.8826, 0.8907, 0.9103], ["N", 0.1071, 0.129, 0.4784], ["O", 0.4232, 0.9854, 0.6397], ["O", 0.7128, 0.2957, 0.7812], ["Tm", 0.1131, 0.9009, 0.8376], ["Zr", 0.458, 0.9495, 0.5736], ["Zr", 0.5669, 0.8774, 0.6723], ["O", 0.4896, 0.7936, 0.9421], ["O", 0.1083, 0.7103, 0.5955], ["Zr", 0.649, 0.1333, 0.9043], ["O", 0.5918, 0.5723, 0.6915], ["Zr", 0.3836, 0.3324, 0.5585], ["O", 0.9791, 0.2746, 0.9489], ["O", 0.0122, 0.5235, 0.505], ["O", 0.7429, 0.0231, 0.9494], ["Zr", 0.933, 0.9483, 0.7517], ["O", 0.0369, 0.989, 0.8957], ["N", 0.6405, 0.637, 0.9713], ["O", 0.2152, 0.614, 0.6812], ["O", 0.4088, 0.7637, 0.6852], ["O", 0.4933, 0.5503, 0.8786], ["N", 0.3947, 0.3813, 0.9745], ["O", 0.3089, 0.5626, 0.5997], ["O", 0.7501, 0.8328, 0.6674], ["Zr", 0.9268, 0.329, 0.6334], ["O", 0.6016, 0.8166, 0.7407], ["Zr", 0.745, 0.6976, 0.7278], ["O", 0.5632, 0.2115, 0.9563], ["Tm", 0.1193, 0.1929, 0.5482], ["O", 0.7599, 0.0451, 0.7688], ["O", 0.2377, 0.2697, 0.8008], ["Zr", 0.6146, 0.6761, 0.9014], ["O", 0.2032, 0.3748, 0.5603], ["O", 0.1873, 0.8766, 0.6607], ["O", 0.74, 0.2929, 0.6087], ["O", 0.2555, 0.0945, 0.7094], ["O", 0.4847, 0.1131, 0.784], ["Tm", 0.2727, 0.8978, 0.7209], ["Zr", 0.6504, 0.4136, 0.8318], ["O", 0.0808, 0.4397, 0.7498], ["Zr", 0.8812, 0.3857, 0.9037], ["O", 0.4854, 0.1579, 0.5779], ["Tm", 0.129, 0.6519, 0.9043], ["O", 0.1811, 0.73, 0.5054], ["O", 0.2472, 0.537, 0.9462], ["O", 0.5766, 0.2891, 0.697], ["O", 0.5044, 0.7859, 0.8494], ["O", 0.9905, 0.9263, 0.5047], ["O", 0.2764, 0.2646, 0.8908], ["O", 0.548, 0.7991, 0.6023], ["N", 0.7388, 0.2775, 0.8727], ["O", 0.7112, 0.2048, 0.5031], ["Tm", 0.2144, 0.4281, 0.6449], ["O", 0.269, 0.025, 0.8536], ["Zr", 0.6351, 0.4157, 0.6552], ["Zr", 0.669, 0.1644, 0.5655], ["O", 0.52, 0.9966, 0.5103], ["O", 0.972, 0.0194, 0.6899], ["O", 0.3486, 0.4161, 0.7001], ["N", 0.0168, 0.4812, 0.6134]]}, "structure_after_r2scan": {"lattice_angstrom": [[10.88, 0.0, 0.0], [0.0, 10.88, 0.0], [0.0, 0.0, 29.657]], "sites_fractional": [["Si", 0.0253, 0.0125, 0.4588], ["Si", 0.2333, 0.2104, 0.4575], ["Si", 0.9792, 0.4584, 0.4576], ["Si", 0.2562, 0.7659, 0.4561], ["Si", 0.4708, 0.9669, 0.4619], ["Si", 0.768, 0.2573, 0.4556], ["Si", 0.5153, 0.5069, 0.4604], ["Si", 0.7167, 0.7217, 0.4646], ["Si", 0.1274, 0.3612, 0.4128], ["Si", 0.379, 0.1139, 0.4133], ["Si", 0.1239, 0.8758, 0.4093], ["Si", 0.3682, 0.6147, 0.4161], ["Si", 0.622, 0.3683, 0.4136], ["Si", 0.8756, 0.113, 0.4138], ["Si", 0.6216, 0.8679, 0.4168], ["Si", 0.8745, 0.6217, 0.4195], ["Si", 0.9971, 0.2427, 0.3667], ["Si", 0.2509, 0.9986, 0.3651], ["Si", 0.9942, 0.7457, 0.3683], ["Si", 0.2462, 0.4947, 0.3676], ["Si", 0.4975, 0.2465, 0.3673], ["Si", 0.7454, 0.9936, 0.3684], ["Si", 0.4952, 0.7451, 0.3688], ["Si", 0.7494, 0.5004, 0.3687], ["Si", 0.125, 0.125, 0.321], ["Si", 0.375, 0.375, 0.321], ["Si", 0.125, 0.625, 0.321], ["Si", 0.375, 0.875, 0.321], ["Si", 0.625, 0.125, 0.321], ["Si", 0.875, 0.375, 0.321], ["Si", 0.625, 0.625, 0.321], ["Si", 0.875, 0.875, 0.321], ["Si", 0.0, 0.0, 0.2751], ["Si", 0.25, 0.25, 0.2751], ["Si", 0.0, 0.5, 0.2751], ["Si", 0.25, 0.75, 0.2751], ["Si", 0.5, 0.0, 0.2751], ["Si", 0.75, 0.25, 0.2751], ["Si", 0.5, 0.5, 0.2751], ["Si", 0.75, 0.75, 0.2751], ["Si", 0.125, 0.375, 0.2293], ["Si", 0.375, 0.125, 0.2293], ["Si", 0.125, 0.875, 0.2293], ["Si", 0.375, 0.625, 0.2293], ["Si", 0.625, 0.375, 0.2293], ["Si", 0.875, 0.125, 0.2293], ["Si", 0.625, 0.875, 0.2293], ["Si", 0.875, 0.625, 0.2293], ["Si", 0.0, 0.25, 0.1834], ["Si", 0.25, 0.0, 0.1834], ["Si", 0.0, 0.75, 0.1834], ["Si", 0.25, 0.5, 0.1834], ["Si", 0.5, 0.25, 0.1834], ["Si", 0.75, 0.0, 0.1834], ["Si", 0.5, 0.75, 0.1834], ["Si", 0.75, 0.5, 0.1834], ["Si", 0.125, 0.125, 0.1376], ["Si", 0.375, 0.375, 0.1376], ["Si", 0.125, 0.625, 0.1376], ["Si", 0.375, 0.875, 0.1376], ["Si", 0.625, 0.125, 0.1376], ["Si", 0.875, 0.375, 0.1376], ["Si", 0.625, 0.625, 0.1376], ["Si", 0.875, 0.875, 0.1376], ["Si", 0.0024, 0.0022, 0.0917], ["Si", 0.2513, 0.2514, 0.0905], ["Si", 0.0012, 0.5017, 0.0907], ["Si", 0.2525, 0.7506, 0.09], ["Si", 0.499, 0.0031, 0.0908], ["Si", 0.7479, 0.2554, 0.091], ["Si", 0.4991, 0.5035, 0.0909], ["Si", 0.7477, 0.7528, 0.0921], ["Si", 0.1322, 0.3841, 0.0435], ["Si", 0.3829, 0.1317, 0.0434], ["Si", 0.1364, 0.8852, 0.0449], ["Si", 0.3827, 0.6334, 0.0415], ["Si", 0.6276, 0.3852, 0.0442], ["Si", 0.8812, 0.1365, 0.0466], ["Si", 0.6255, 0.8811, 0.0446], ["Si", 0.875, 0.6308, 0.0466], ["Si", 0.0287, 0.2364, 0.0005], ["Si", 0.2427, 0.0287, 0.9966], ["Si", 0.985, 0.7791, 0.006], ["Si", 0.2858, 0.4817, 0.9974], ["Si", 0.492, 0.2751, 0.9976], ["Si", 0.7758, 0.991, 0.0044], ["Si", 0.5311, 0.7408, 0.9947], ["Si", 0.7337, 0.5316, 0.9989], ["O", 0.2603, 0.5232, 0.858], ["O", 0.4826, 0.5294, 0.7874], ["O", 0.7295, 0.7743, 0.5165], ["Tm", 0.1044, 0.6727, 0.7386], ["O", 0.7522, 0.5855, 0.778], ["Zr", 0.3719, 0.4148, 0.9053], ["O", 0.74, 0.5516, 0.8727], ["O", 0.8677, 0.3623, 0.47], ["O", 0.3038, 0.9851, 0.9466], ["O", 0.9574, 0.2551, 0.7604], ["Tm", 0.3996, 0.2283, 0.6627], ["N", 0.8485, 0.8217, 0.7824], ["O", 0.029, 0.7409, 0.9559], ["O", 0.1171, 0.8797, 0.76], ["O", 0.9964, 0.7802, 0.8669], ["Tm", 0.1307, 0.0843, 0.6465], ["O", 0.0025, 0.5316, 0.8848], ["O", 0.745, 0.6276, 0.6114], ["O", 0.8862, 0.1765, 0.6048], ["O", 0.0365, 0.6234, 0.8028], ["O", 0.2999, 0.2516, 0.5068], ["O", 0.3003, 0.9023, 0.5782], ["N", 0.1358, 0.1342, 0.9838], ["Tm", 0.6775, 0.9189, 0.8205], ["O", 0.8792, 0.8839, 0.9888], ["O", 0.8853, 0.429, 0.8218], ["O", 0.6852, 0.0574, 0.6908], ["Zr", 0.3958, 0.914, 0.8939], ["Zr", 0.8733, 0.2039, 0.8214], ["Zr", 0.3863, 0.6446, 0.8299], ["Zr", 0.317, 0.7748, 0.6314], ["Zr", 0.1157, 0.887, 0.5484], ["O", 0.2739, 0.1983, 0.6066], ["Zr", 0.9191, 0.6734, 0.6298], ["O", 0.7519, 0.7915, 0.8745], ["Tm", 0.8278, 0.0034, 0.6408], ["O", 0.3631, 0.8643, 0.4697], ["O", 0.2702, 0.7827, 0.8699], ["Zr", 0.3957, 0.5628, 0.7247], ["Zr", 0.6379, 0.1765, 0.7397], ["O", 0.9253, 0.6733, 0.7], ["O", 0.2965, 0.6751, 0.7714], ["O", 0.0118, 0.273, 0.8628], ["O", 0.5362, 0.0321, 0.8701], ["O", 0.086, 0.0485, 0.5787], ["Zr", 0.8808, 0.6574, 0.8342], ["Zr", 0.6954, 0.7978, 0.5813], ["Tm", 0.1246, 0.1685, 0.9111], ["Tm", 0.1443, 0.2839, 0.7323], ["O", 0.0722, 0.2905, 0.6603], ["Zr", 0.3707, 0.1927, 0.8259], ["O", 0.4531, 0.4052, 0.6209], ["O", 0.803, 0.4588, 0.9585], ["O", 0.4957, 0.3197, 0.8507], ["Tm", 0.8776, 0.438, 0.7489], ["O", 0.866, 0.8427, 0.6002], ["N", 0.6659, 0.0003, 0.5914], ["Tm", 0.0962, 0.4344, 0.8245], ["O", 0.7942, 0.0434, 0.8641], ["O", 0.6174, 0.6107, 0.4731], ["O", 0.4704, 0.4513, 0.5095], ["Tm", 0.1399, 0.5844, 0.551], ["O", 0.007, 0.0575, 0.8084], ["O", 0.8032, 0.4205, 0.6812], ["Tm", 0.8942, 0.9065, 0.9115], ["N", 0.1211, 0.1214, 0.4819], ["O", 0.4487, 0.0347, 0.6552], ["O", 0.7099, 0.3191, 0.7768], ["Tm", 0.1244, 0.9123, 0.8372], ["Zr", 0.4677, 0.0075, 0.5808], ["Zr", 0.5676, 0.902, 0.6801], ["O", 0.4907, 0.7983, 0.9429], ["O", 0.0716, 0.7476, 0.5887], ["Zr", 0.66, 0.1395, 0.9041], ["O", 0.5557, 0.5764, 0.6918], ["Zr", 0.3979, 0.3456, 0.5565], ["O", 0.9814, 0.2832, 0.9494], ["O", 0.0418, 0.4773, 0.5061], ["O", 0.7461, 0.0318, 0.9517], ["Zr", 0.9383, 0.9782, 0.7554], ["O", 0.0556, 0.9983, 0.8961], ["N", 0.6399, 0.6403, 0.9727], ["O", 0.242, 0.6272, 0.6852], ["O", 0.4085, 0.8051, 0.6957], ["O", 0.4983, 0.5481, 0.881], ["N", 0.3924, 0.381, 0.975], ["O", 0.2898, 0.6192, 0.6002], ["O", 0.7325, 0.821, 0.6707], ["Zr", 0.9099, 0.3567, 0.6314], ["O", 0.6103, 0.8497, 0.7491], ["Zr", 0.7525, 0.7303, 0.7347], ["O", 0.557, 0.2149, 0.9524], ["Tm", 0.1346, 0.2229, 0.5483], ["O", 0.7694, 0.0733, 0.777], ["O", 0.2376, 0.2852, 0.7968], ["Zr", 0.62, 0.6799, 0.903], ["O", 0.2245, 0.4056, 0.5691], ["O", 0.1954, 0.8965, 0.6642], ["O", 0.7254, 0.3545, 0.5999], ["O", 0.2511, 0.1288, 0.7046], ["O", 0.4823, 0.1318, 0.7702], ["Tm", 0.282, 0.9401, 0.7236], ["Zr", 0.6501, 0.4243, 0.8306], ["O", 0.0792, 0.467, 0.744], ["Zr", 0.884, 0.3969, 0.9037], ["O", 0.5148, 0.1974, 0.5765], ["Tm", 0.1349, 0.6599, 0.906], ["O", 0.1884, 0.7372, 0.5051], ["O", 0.2432, 0.5317, 0.9464], ["O", 0.5783, 0.2956, 0.689], ["O", 0.5116, 0.783, 0.8513], ["O", 0.9891, 0.9223, 0.5013], ["O", 0.2889, 0.26, 0.8873], ["O", 0.5114, 0.8203, 0.6125], ["N", 0.7432, 0.2888, 0.8718], ["O", 0.723, 0.1991, 0.5042], ["Tm", 0.2093, 0.4657, 0.6413], ["O", 0.2964, 0.0238, 0.8442], ["Zr", 0.6232, 0.4442, 0.6494], ["Zr", 0.7052, 0.1832, 0.5688], ["O", 0.4988, 0.0059, 0.5141], ["O", 0.9723, 0.0246, 0.6904], ["O", 0.3162, 0.3952, 0.7023], ["N", 0.0097, 0.5101, 0.6138]]}, "definitions": "The barrier for holes is the channel's valence edge less the insulator's, and that for electrons is the insulator's conduction edge less the channel's. By our own rule, the glass's valence edge passes over one filled level for every 20 anions, which in oxides usually puts it 0.2 to 0.7 eV under the highest, and with nitrogen can put it further. Its conduction edge passes over up to as many empty levels that are spread over fewer than ten atoms.", "run_times": ["r²SCAN and HSE06 on the channel's crystal in our DFT code (8 atoms): 26 s on 16 vCPUs (Intel Xeon).", "melt, quench and vibrations of the glass with PET-MAD, 6 runs (95 atoms): 1,301 to 2,140 s each on 4 vCPUs (AMD EPYC, Intel Xeon).", "r²SCAN relaxation of the glass in our DFT code, 6 runs (95 atoms): 173 to 397 s each on 16 vCPUs (AMD EPYC, Intel Xeon).", "levels of the glass in our DFT code, once with HSE06 and twice with dielectric-dependent PBE0, 6 runs (95 atoms): 188 to 353 s each on 16 vCPUs (AMD EPYC, Intel Xeon).", "melt and quench of the insulator on the channel with PET-MAD, 10 runs (212 atoms): 607 to 1,398 s each on 16 vCPUs (AMD EPYC, Intel Xeon).", "r²SCAN relaxation of the stack in our DFT code, 10 runs (212 atoms): 144 to 315 s each on 16 vCPUs (AMD EPYC, Intel Xeon)."]}